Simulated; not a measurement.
{"material": "monolayer SnO on RhTe₂", "family": "contacts to monolayer semiconductors", "design": {"channel": "SnO", "contact": "RhTe2", "face": null}, "system": "monolayer SnO on RhTe₂", "channel": "SnO", "contact": "RhTe₂", "contact_structure": "1T", "contact_face": "(0001)", "method": "One unstrained sheet on a slab of the contact, relaxed in r²SCAN+rVV10 by our DFT code, with 0.1 eV of Gaussian smearing, from a structure that the learned potential PET-MAD had chosen and relaxed. The free sheet's HSE06 band edges, with spin–orbit shifts from r²SCAN in VASP, are placed by the electrostatic potential at the sheet's innermost atoms. The values are the cells' weighted mean.", "check_against_measurements": {"summary": "Against published spectra of 18 monolayers on clean conductors (such as those of Bruix et al.), hole barriers were 0.20 eV off (root mean square, and 0.64 at worst), and the change from one channel to another 0.13 eV off, while three monolayer transistors' electron barriers (Xing et al. and Liu et al.) were 0.16 to 0.63 eV under the calculated ones. The change from one contact to another is much less sure: in those spectra it was 0.23 eV off, no better than predicting no change (0.20), and in devices, mostly of thicker flakes that were calculated as one sheet, it was 0.34 eV off against 0.42, a gain that rests on one laboratory's series, with only 5 of 14 large calculated changes measured at half their size or more. One more measured contact gave no result, as its relaxation didn't settle. A later comparison, with one spectrum each of MoSSe, WSSe, PtTe₂, phosphorene, arsenene and PbI₂ (such as that of Sakano et al.), was worse: their hole barriers were 0.38 eV off (0.73 for phosphorene), and a change of channel 0.41 eV, against 0.73 for predicting none. Beyond those, only the dichalcogenides of Mo and W, PtSe₂, InSe and GaSe were compared. The other properties, the metallic compounds and most of the other contacts weren't.", "properties": {"electron barrier": {"bar": "missed, with an error of 0.23 eV in a change of contact in spectra, against 0.20 for predicting no change, though it met the bar in devices and, over all the spectra, for a change of channel", "least_change_taken_as_resolved": "0.45 eV"}, "hole barrier": {"bar": "missed, with an error of 0.23 eV in a change of contact in spectra, against 0.20 for predicting no change, though it met the bar in devices and, over all the spectra, for a change of channel", "least_change_taken_as_resolved": "0.45 eV"}}, "failed": {"a barrier's change between two contacts, against spectra": "an error in a change of 0.23 eV, against a bar of 0.40 and 0.20 for predicting no change, though it beat that against devices"}}, "limits": "This is an ideal, clean and static contact to an undoped sheet, unlike a metal that is evaporated straight onto one. The free sheet's edges are moved rigidly, which leaves out the contact's screening of the gap and the mixing of their states. Barriers read from transistors can be far lower. Only pure Fe, Co and Ni have spin, and no charge density wave is looked for, though a contact's free top layer can relax into one. The sheet can shift one thin slab's work function by up to about 0.3 eV.", "definitions": "The electron barrier is the sheet's conduction edge less the Fermi level, and the hole barrier the Fermi level less its valence edge. The spacing is between the two facing planes of atoms. The work of separation parts the two without letting either relax.", "free_sheet": {"structure": "litharge type", "lattice_A": [3.755, 3.755], "ionisation_energy_eV": 6.131, "electron_affinity_eV": 2.143}, "values": {"electron_barrier_eV": 2.205, "hole_barrier_eV": 1.784, "work_function_of_slab_underside_eV": 5.201, "vacuum_level_change_on_adding_sheet_eV": -0.842, "rigid_work_of_separation_J_per_m2": 0.347, "spacing_between_outer_planes_A": 3.137}, "cells": [{"contact_thickness": "2 layers", "contact_strains": [0.0159, -0.0225], "area_A2": 211.49, "weight": 1, "values": {"electron_barrier_eV": 2.205, "hole_barrier_eV": 1.784, "work_function_of_slab_underside_eV": 5.201, "vacuum_level_change_on_adding_sheet_eV": -0.842, "rigid_work_of_separation_J_per_m2": 0.347, "spacing_between_outer_planes_A": 3.137}, "largest_force_eV_per_A": 0.014, "structure_from_learned_potential": {"cell_A": [[3.755, 15.019, 0.0], [-15.019, -3.755, 0.0], [0.0, 0.0, 28.364]], "symbols": ["Sn", "Sn", "O", "O", "Sn", "Sn", "O", "O", "Sn", "Sn", "O", "O", "Sn", "Sn", "O", "O", "Sn", "Sn", "O", "O", "Sn", "Sn", "O", "O", "Sn", "Sn", "O", "O", "Sn", "Sn", "O", "O", "Sn", "Sn", "O", "O", "Sn", "Sn", "O", "O", "Sn", "Sn", "O", "O", "Sn", "Sn", "O", "O", "Sn", "Sn", "O", "O", "Sn", "Sn", "O", "O", "Sn", "Sn", "O", "O", "Te", "Te", "Te", "Te", "Te", "Te", "Te", "Te", "Te", "Te", "Te", "Te", "Te", "Te", "Te", "Te", "Rh", "Rh", "Rh", "Rh", "Rh", "Rh", "Rh", "Rh", "Rh", "Rh", "Rh", "Rh", "Rh", "Rh", "Rh", "Rh", "Te", "Te", "Te", "Te", "Te", "Te", "Te", "Te", "Te", "Te", "Te", "Te", "Te", "Te", "Te", "Te", "Te", "Te", "Te", "Te", "Te", "Te", "Te", "Te", "Te", "Te", "Te", "Te", "Te", "Te", "Te", "Te", "Rh", "Rh", "Rh", "Rh", "Rh", "Rh", "Rh", "Rh", "Rh", "Rh", "Rh", "Rh", "Rh", "Rh", "Rh", "Rh", "Te", "Te", "Te", "Te", "Te", "Te", "Te", "Te", "Te", "Te", "Te", "Te", "Te", "Te", "Te", "Te"], "positions_A": [[-8.526, 12.966, 21.184], [-6.844, 14.648, 18.506], [-8.662, 14.715, 19.824], [-6.727, 12.903, 19.85], [-8.579, 16.673, 20.86], [-6.792, 18.491, 18.378], [-8.668, 18.479, 19.574], [-6.792, 16.591, 19.548], [-8.652, 20.37, 20.736], [-6.676, 22.393, 18.605], [-8.617, 22.309, 19.652], [-6.783, 20.389, 19.557], [-4.774, 12.976, 20.835], [-2.915, 14.825, 18.423], [-4.847, 14.776, 19.504], [-2.976, 12.899, 19.54], [-4.91, 16.622, 20.725], [-2.913, 18.642, 18.618], [-4.916, 18.508, 19.577], [-2.976, 16.688, 19.642], [-5.021, 20.298, 20.919], [-3.011, 22.312, 18.816], [-4.925, 22.285, 19.962], [-3.055, 20.411, 19.96], [-4.908, 24.126, 21.201], [-3.069, 25.974, 18.78], [-4.857, 26.073, 20.113], [-3.023, 24.165, 20.054], [-1.143, 12.871, 20.793], [0.866, 14.92, 18.739], [-1.116, 14.801, 19.728], [0.763, 12.912, 19.69], [-1.249, 16.608, 21.032], [0.793, 18.601, 18.98], [-1.146, 18.58, 20.024], [0.73, 16.686, 20.091], [-1.217, 20.422, 21.231], [0.678, 22.204, 18.813], [-1.168, 22.29, 20.049], [0.75, 20.468, 20.205], [-1.071, 24.23, 21.105], [0.705, 25.966, 18.509], [-1.11, 26.033, 19.815], [0.753, 24.155, 19.84], [2.556, 12.794, 21.016], [4.518, 14.857, 18.952], [2.603, 14.792, 20.096], [4.504, 12.927, 19.991], [2.562, 16.618, 21.364], [4.359, 18.394, 18.901], [2.597, 18.538, 20.276], [4.478, 16.646, 20.282], [2.705, 20.518, 21.219], [4.398, 22.171, 18.532], [2.644, 22.287, 19.861], [4.475, 20.368, 19.863], [2.717, 24.24, 20.858], [4.551, 26.097, 18.429], [2.642, 26.034, 19.566], [4.519, 24.166, 19.529], [2.89, 11.374, 15.297], [-0.897, 10.36, 15.316], [2.047, 7.641, 15.272], [-4.647, 9.44, 15.39], [-1.742, 6.64, 15.308], [1.063, 3.893, 15.236], [-8.366, 8.583, 15.386], [-5.503, 5.722, 15.391], [-2.712, 2.878, 15.26], [0.046, 0.114, 15.253], [-9.235, 4.853, 15.345], [-6.469, 1.953, 15.312], [-3.734, -0.913, 15.272], [-10.206, 1.109, 15.28], [-7.479, -1.844, 15.326], [-11.211, -2.679, 15.313], [1.288, 9.791, 13.919], [-2.51, 8.788, 13.934], [0.42, 6.074, 13.893], [-6.221, 7.861, 13.975], [-3.378, 5.076, 13.928], [-0.542, 2.287, 13.866], [-9.93, 7.0, 13.952], [-7.082, 4.148, 13.962], [-4.325, 1.282, 13.902], [2.212, 13.517, 13.891], [-10.796, 3.281, 13.902], [-8.047, 0.344, 13.936], [-1.574, 12.509, 13.909], [-11.771, -0.519, 13.899], [-5.306, 11.575, 13.938], [-9.017, 10.706, 13.927], [-11.534, 5.437, 12.529], [-0.324, 8.218, 12.523], [-12.402, 1.678, 12.518], [-4.089, 7.212, 12.534], [-1.194, 4.483, 12.52], [-13.366, -2.126, 12.522], [-7.786, 6.29, 12.548], [-4.946, 3.472, 12.536], [-2.146, 0.682, 12.508], [-10.616, 9.137, 12.53], [-8.638, 2.539, 12.537], [-5.91, -0.326, 12.521], [0.606, 11.93, 12.512], [-9.625, -1.256, 12.53], [-3.168, 10.927, 12.52], [-6.88, 9.996, 12.537], [2.816, 11.265, 9.799], [-0.939, 10.326, 9.799], [1.877, 7.51, 9.799], [-4.694, 9.387, 9.799], [-1.877, 6.571, 9.799], [0.939, 3.755, 9.799], [-8.448, 8.448, 9.799], [-5.632, 5.632, 9.799], [-2.816, 2.816, 9.799], [0.0, 0.0, 9.799], [-9.387, 4.694, 9.799], [-6.571, 1.877, 9.799], [-3.755, -0.939, 9.799], [-10.326, 0.939, 9.799], [-7.51, -1.877, 9.799], [-11.265, -2.816, 9.799], [1.252, 9.7, 8.422], [-2.503, 8.761, 8.422], [0.313, 5.945, 8.422], [-6.258, 7.823, 8.422], [-3.442, 5.006, 8.422], [-0.626, 2.19, 8.422], [-10.013, 6.884, 8.422], [-7.197, 4.068, 8.422], [-4.381, 1.252, 8.422], [2.19, 13.455, 8.422], [-10.952, 3.129, 8.422], [-8.136, 0.313, 8.422], [-1.564, 12.516, 8.422], [-11.89, -0.626, 8.422], [-5.319, 11.578, 8.422], [-9.074, 10.639, 8.422], [-11.578, 5.319, 7.0], [-0.313, 8.136, 7.0], [-12.516, 1.564, 7.0], [-4.068, 7.197, 7.0], [-1.252, 4.381, 7.0], [-13.455, -2.19, 7.0], [-7.823, 6.258, 7.0], [-5.006, 3.442, 7.0], [-2.19, 0.626, 7.0], [-10.639, 9.074, 7.0], [-8.761, 2.503, 7.0], [-5.945, -0.313, 7.0], [0.626, 11.89, 7.0], [-9.7, -1.252, 7.0], [-3.129, 10.952, 7.0], [-6.884, 10.013, 7.0]]}, "structure_after_dft": {"cell_A": [[3.755, 15.019, 0.0], [-15.019, -3.755, 0.0], [0.0, 0.0, 28.364]], "symbols": ["Sn", "Sn", "O", "O", "Sn", "Sn", "O", "O", "Sn", "Sn", "O", "O", "Sn", "Sn", "O", "O", "Sn", "Sn", "O", "O", "Sn", "Sn", "O", "O", "Sn", "Sn", "O", "O", "Sn", "Sn", "O", "O", "Sn", "Sn", "O", "O", "Sn", "Sn", "O", "O", "Sn", "Sn", "O", "O", "Sn", "Sn", "O", "O", "Sn", "Sn", "O", "O", "Sn", "Sn", "O", "O", "Sn", "Sn", "O", "O", "Te", "Te", "Te", "Te", "Te", "Te", "Te", "Te", "Te", "Te", "Te", "Te", "Te", "Te", "Te", "Te", "Rh", "Rh", "Rh", "Rh", "Rh", "Rh", "Rh", "Rh", "Rh", "Rh", "Rh", "Rh", "Rh", "Rh", "Rh", "Rh", "Te", "Te", "Te", "Te", "Te", "Te", "Te", "Te", "Te", "Te", "Te", "Te", "Te", "Te", "Te", "Te", "Te", "Te", "Te", "Te", "Te", "Te", "Te", "Te", "Te", "Te", "Te", "Te", "Te", "Te", "Te", "Te", "Rh", "Rh", "Rh", "Rh", "Rh", "Rh", "Rh", "Rh", "Rh", "Rh", "Rh", "Rh", "Rh", "Rh", "Rh", "Rh", "Te", "Te", "Te", "Te", "Te", "Te", "Te", "Te", "Te", "Te", "Te", "Te", "Te", "Te", "Te", "Te"], "positions_A": [[-8.511, 12.963, 21.028], [-6.865, 14.665, 18.36], [-8.676, 14.709, 19.664], [-6.73, 12.897, 19.661], [-8.607, 16.655, 20.73], [-6.797, 18.483, 18.275], [-8.69, 18.461, 19.469], [-6.799, 16.576, 19.463], [-8.687, 20.368, 20.593], [-6.676, 22.368, 18.471], [-8.632, 22.301, 19.512], [-6.797, 20.377, 19.465], [-4.764, 12.967, 20.627], [-2.926, 14.844, 18.238], [-4.847, 14.775, 19.326], [-2.951, 12.921, 19.351], [-4.906, 16.597, 20.594], [-2.936, 18.64, 18.479], [-4.915, 18.498, 19.481], [-2.983, 16.67, 19.496], [-5.007, 20.307, 20.787], [-3.004, 22.321, 18.643], [-4.913, 22.281, 19.798], [-3.046, 20.418, 19.793], [-4.891, 24.117, 21.041], [-3.078, 25.97, 18.593], [-4.844, 26.065, 19.966], [-3.009, 24.175, 19.882], [-1.111, 12.9, 20.566], [0.901, 14.95, 18.525], [-1.086, 14.82, 19.476], [0.794, 12.943, 19.448], [-1.235, 16.589, 20.839], [0.784, 18.614, 18.82], [-1.151, 18.571, 19.855], [0.737, 16.684, 19.888], [-1.213, 20.439, 21.054], [0.67, 22.214, 18.606], [-1.147, 22.31, 19.87], [0.742, 20.475, 20.004], [-1.039, 24.263, 20.883], [0.73, 26.001, 18.275], [-1.09, 26.052, 19.558], [0.776, 24.19, 19.576], [2.543, 12.81, 20.83], [4.549, 14.85, 18.81], [2.62, 14.804, 19.897], [4.505, 12.913, 19.828], [2.55, 16.61, 21.199], [4.337, 18.371, 18.763], [2.574, 18.536, 20.128], [4.484, 16.634, 20.146], [2.682, 20.535, 21.043], [4.407, 22.145, 18.369], [2.633, 22.29, 19.661], [4.455, 20.349, 19.702], [2.714, 24.258, 20.632], [4.578, 26.099, 18.237], [2.675, 26.068, 19.361], [4.521, 24.162, 19.321], [2.892, 11.376, 15.332], [-0.882, 10.334, 15.376], [2.101, 7.66, 15.313], [-4.673, 9.403, 15.475], [-1.674, 6.605, 15.366], [1.13, 3.958, 15.296], [-8.395, 8.583, 15.428], [-5.493, 5.684, 15.429], [-2.662, 2.863, 15.304], [0.044, 0.157, 15.302], [-9.218, 4.862, 15.386], [-6.462, 1.947, 15.339], [-3.746, -0.928, 15.352], [-10.187, 1.155, 15.313], [-7.507, -1.832, 15.386], [-11.24, -2.624, 15.371], [1.291, 9.793, 14.002], [-2.517, 8.754, 14.075], [0.475, 6.109, 13.949], [-6.244, 7.834, 14.059], [-3.337, 5.067, 14.037], [-0.478, 2.343, 13.962], [-9.937, 6.994, 14.005], [-7.083, 4.139, 14.011], [-4.292, 1.27, 14.023], [2.206, 13.547, 14.02], [-10.776, 3.302, 13.932], [-8.048, 0.343, 14.015], [-1.59, 12.497, 14.046], [-11.738, -0.473, 13.957], [-5.334, 11.559, 14.078], [-9.02, 10.736, 14.035], [-11.551, 5.445, 12.571], [-0.348, 8.237, 12.601], [-12.375, 1.698, 12.545], [-4.098, 7.193, 12.642], [-1.158, 4.516, 12.587], [-13.327, -2.104, 12.588], [-7.8, 6.274, 12.604], [-4.921, 3.461, 12.631], [-2.099, 0.722, 12.611], [-10.625, 9.155, 12.626], [-8.632, 2.522, 12.578], [-5.892, -0.338, 12.623], [0.596, 11.95, 12.62], [-9.607, -1.289, 12.609], [-3.188, 10.898, 12.661], [-6.892, 9.978, 12.642], [2.816, 11.265, 9.928], [-0.939, 10.326, 9.928], [1.877, 7.51, 9.928], [-4.694, 9.387, 9.928], [-1.877, 6.571, 9.928], [0.939, 3.755, 9.928], [-8.448, 8.448, 9.928], [-5.632, 5.632, 9.928], [-2.816, 2.816, 9.928], [0.0, 0.0, 9.928], [-9.387, 4.694, 9.928], [-6.571, 1.877, 9.928], [-3.755, -0.939, 9.928], [-10.326, 0.939, 9.928], [-7.51, -1.877, 9.928], [-11.265, -2.816, 9.928], [1.252, 9.7, 8.566], [-2.503, 8.761, 8.566], [0.313, 5.945, 8.566], [-6.258, 7.823, 8.566], [-3.442, 5.006, 8.566], [-0.626, 2.19, 8.566], [-10.013, 6.884, 8.566], [-7.197, 4.068, 8.566], [-4.381, 1.252, 8.566], [2.19, 13.455, 8.566], [-10.952, 3.129, 8.566], [-8.136, 0.313, 8.566], [-1.564, 12.516, 8.566], [-11.89, -0.626, 8.566], [-5.319, 11.578, 8.566], [-9.074, 10.639, 8.566], [-11.578, 5.319, 7.142], [-0.313, 8.136, 7.142], [-12.516, 1.564, 7.142], [-4.068, 7.197, 7.142], [-1.252, 4.381, 7.142], [-13.455, -2.19, 7.142], [-7.823, 6.258, 7.142], [-5.006, 3.442, 7.142], [-2.19, 0.626, 7.142], [-10.639, 9.074, 7.142], [-8.761, 2.503, 7.142], [-5.945, -0.313, 7.142], [0.626, 11.89, 7.142], [-9.7, -1.252, 7.142], [-3.129, 10.952, 7.142], [-6.884, 10.013, 7.142]]}}], "notes_on_the_results": {"notes": ["the contact's top layer has distorted, by up to 0.16 Å, as in a charge density wave that fits this cell or by the sheet's pull, while the slab's bottom was held flat, so the barriers and the step in the vacuum level include any change that this makes in the contact", "the atoms of the sheet's lowest plane lie from 2.88 to 3.46 Å over the contact's top plane, and the barriers are means over places that differ by up to 0.10 eV"]}, "run_times": ["starting structure from the learned potential PET-MAD (156 atoms): 92 s on 16 vCPUs (AMD EPYC).", "r²SCAN+rVV10 relaxation in our DFT code (156 atoms): 2,768 s on 60 vCPUs (Intel Xeon).", "r²SCAN+rVV10 single point in our DFT code (156 atoms): 553 s on 60 vCPUs (Intel Xeon).", "r²SCAN+rVV10 single points on the whole and its two parts in our DFT code (156 atoms): 693 s on 60 vCPUs (AMD EPYC)."]}